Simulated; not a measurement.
{"formula": "PbCdTeO6", "space_group": "P-31c", "property": "effective masses", "method": {"name": "r²SCAN without spin–orbit coupling or phonons, as the bare bands' conductivity masses, averaged over each edge's carriers at 300 K", "program": "The DFT code and BoltzTraP2 26.3.1"}, "notes": ["A carrier's mass is the harmonic mean over directions.", "The distance to the next band is the least at one k-point, among the states within 0.1 eV of the edge.", "The remaining notes are on the crystal's structure and ground state.", "The gap of an oxide of Zn, Cd, In or tetravalent Sn in r²SCAN is often half the real one."], "caution": "Some of these results are doubtful; see the notes after them.", "values": {"electron_mass_mₑ": 0.24, "electron_masses_by_direction_mₑ": {"in the ab plane": 0.22, "along c": 0.27}, "electron_density_of_states_mass_mₑ": 0.23, "effective_density_of_conduction_states_at_300_K_per_cm3": 2.8e+18, "conduction_bottom_at": "Γ", "distance_to_the_next_conduction_band_eV": 1.61, "hole_mass_mₑ": 4.6, "hole_masses_by_direction_mₑ": {"in the ab plane": 6.1, "along c": 3.1}, "hole_density_of_states_mass_mₑ": 9.8, "effective_density_of_valence_states_at_300_K_per_cm3": 7.8e+20, "valence_top_at": "M", "distance_to_the_next_valence_band_eV": 0.01}, "structure": {"cell": {"a": 5.428, "c": 9.458}, "sites": [["Pb", "2c", "1/3", "2/3", 0.25], ["Cd", "2b", 0, 0, 0], ["Te", "2d", "2/3", "1/3", 0.25], ["O", "12i", 0.0327, 0.3771, 0.6346]], "relaxed_in": "r²SCAN", "starting_structure": "a calculated one from the Alexandria database"}, "ground_state": {"method": "r²SCAN", "program": "dft", "energy_above_hull_meV_per_atom": 20, "magnetic_order": "none"}, "notes_on_the_results": {"notes": ["The gap of these bands, 1.18 eV, is well under HSE06's with spin–orbit coupling, 2.20, so a light band's mass is probably too light."], "on_the_method": {"known_error": "We have no test on bands as narrow as its holes', whose masses depend strongly on the functional, and whose real carriers often hop as small polarons."}}, "run_times": {"this_property": ["r²SCAN single point with band energies, 3 runs (18 atoms, 48 k-points): from 13 s (bands at 1 k-point) to 20 s (bands at 40 k-points) on 4 vCPUs (Intel Xeon), summing to 49 s.", "r²SCAN single point with band energies, 4 runs (18 atoms, 48 k-points): from 12 s (bands at 97 k-points) to 54 s (bands at 320 k-points) on 16 vCPUs (Intel Xeon), summing to 1.7 min.", "BoltzTraP2, band interpolation and Boltzmann transport (18 atoms, 7 bands, 324 irreducible k-points): 51 s on 4 vCPUs (AMD EPYC).", "Together these used 34 vCPU-minutes."]}}